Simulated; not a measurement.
{"step": "Ga• + H₂ → Ga–H + H", "site": "a dangling bond on Ga, backed by three N", "place": "0.6 Å into the Al₀.₂₅Ga₀.₇₅N from interface 1, the metal face, (0001), of Al₀.₂₅Ga₀.₇₅N under SiO₂", "stack": "SiO₂ on the polar faces of Al₀.₂₅Ga₀.₇₅N", "series": ["a molecule that passivates one dangling bond and frees an H atom (at H155, a dangling bond on Ga, backed by three N) in a stack of SiO₂ on the polar faces of Al₀.₂₅Ga₀.₇₅N, by the molecule", "the step X• + H₂ → X–H + H (X is the site's own atom), at the dangling bonds in a stack of SiO₂ on the polar faces of Al₀.₂₅Ga₀.₇₅N"], "model": "The clean cell has 266 atoms and is 11.5 × 11.5 Å in the plane. It repeats 12 Å of Al₀.₂₅Ga₀.₇₅N and 13 Å of amorphous SiO₂, with no vacuum. In the plane the Al₀.₂₅Ga₀.₇₅N has r²SCAN's lattice constant of GaN (a = 3.184 Å). About a quarter of each plane's cations are Al, at random, but its band edges are an ordered alloy's. The film is one small, fully bonded network of about 2.3 g/cm³, which stands in for the glass. Interface 1 has nine Ga–O and three Al–O bonds to the film. Interface 2 has seven N–Si and four N–Ga bonds to the film, with four Ga atoms in the film beside it. Both faces' bonding was chosen by counting electrons, to fill every bond and to offset the crystal's polarisation. The cell has one threefold Al atom and three threefold O atoms. The cell began with the bonds of a model of SiO₂ on the polar faces of GaN. That is one of 48 networks that were annealed by switching bonds under a model of springs, with six H atoms on chosen sorts of site. The learned potential PET-MAD relaxed the lowest, and r²SCAN chose among eight for a low energy, a clean gap, a small field in the channel and a usual density. The cell was aged until 47 anneals and pushes with PET-MAD proposed nothing that r²SCAN put 0.01 eV lower. r²SCAN then relaxed its atoms and its period. A real interface has many local structures, and this is only one.", "method": "Plane-wave PAW DFT in our DFT code, with waves that fade out about a cutoff of 510 eV and end at 561, the one k-point (¼, ¼, ¼) and 0.01 eV of Gaussian smearing. A model of springs sketched routes for this step, with its possible partners and the sides from which they meet. A learned potential followed those, and proposed 2 routes. The meta-GGA r²SCAN took a single point at each one's top, and relaxed the ends of each, with all atoms free in a fixed lattice. It ran a climbing-image nudged elastic band of five inner images on 2 of them, and the one with about the lowest top is given, with a preference for the named bonds and for low ends. The screened hybrid HSE06 then relaxed that route's ends and band again. The values in the double range-separated hybrid HISS and the long-range corrected hybrid LC-ωPBE are single points on HSE06's structures. The values in r²SCAN+rVV10 and the GGA RPBE are single points on r²SCAN's structures. The periodic images of each stage's fitted dipole are removed by this study's own model of layered dielectrics. Every functional's start, top and end were solved with a search for lower electronic states. This is one step at one site of one model, and another mechanism can be lower. The energies have no vibrations, tunnelling or temperature.", "known_errors": "Against 10 measured activation energies of H₂'s reaction with dangling bonds and of the H's loss, with zero-point terms, HSE06 was 0.35 eV off on average (16% of their size). That missed our marks, but beat predicting no change between like cases. The others' mean misses were: HISS 0.36 eV (17%), r²SCAN 0.39 eV (18%). At the Si and Ge of a channel, its barriers counted from H₂ in the gas were on average 0.33 eV too low (21%), and its energies to free an H atom 0.48 eV too high (18%). Some of the measured barriers count from H₂ dissolved in the oxide, which could move that first error by 0.1 eV (6%) either way. Those are all in Si, SiGe, SiC or SiO₂, and no other material's, passivant's or step's energy was checked. In 162 cases drawn at random, a wider search from another seed found a top over 0.1 eV lower in r²SCAN for 11, by up to 1.05 eV (65% of its barrier). In 124 cases, VASP's r²SCAN barrier on the same structures differed by 0.01 eV on average (0.9%). A site alone was relaxed once from the clean stack's structure, with no search for lower forms. ", "notes": ["In HSE06 and r²SCAN the start's H₂ is stretched, so it is bound to the site and not free.", "In HSE06 and r²SCAN the H that is given off ends bonded to O152, and not as a free atom."], "conventions": "The reaction energy is the end's less the start's. Each is this route's own local minimum, with the reactants or the products side by side, and their lowest form can lie well under it. Atoms keep their numbers in the clean stack, but for added ones and the site's own H, which follow those, and z runs across the layers. Each near atom is given in one periodic image, so a bond may cross the cell's edge. An IAO charge is an atom's charge in our DFT code's intrinsic atomic orbitals.", "bonds_in_HSE06": {"broken": ["Al141–H268", "H267–H268"], "formed": ["Ga149–H267", "O152–H268"]}, "barrier_eV": {"HSE06": 1.07, "HISS": 1.11, "LC-ωPBE": 1.02, "r²SCAN": 1.0, "r²SCAN+rVV10": 0.99, "RPBE": 1.03}, "reverse_barrier_eV": {"HSE06": 0.97, "HISS": 1.05, "LC-ωPBE": 1.01, "r²SCAN": 0.81, "r²SCAN+rVV10": 0.81, "RPBE": 0.8}, "reaction_energy_eV": {"HSE06": 0.09, "HISS": 0.06, "LC-ωPBE": 0.01, "r²SCAN": 0.19, "r²SCAN+rVV10": 0.18, "RPBE": 0.22}, "eV over the neutral dangling bond alone and H₂ in the gas": {"start": {"HSE06": -0.21, "HISS": -0.3, "LC-ωPBE": -0.26, "r²SCAN": -0.26, "r²SCAN+rVV10": -0.36, "RPBE": 0.11}, "top": {"HSE06": 0.85, "HISS": 0.8, "LC-ωPBE": 0.76, "r²SCAN": 0.74, "r²SCAN+rVV10": 0.63, "RPBE": 1.14}, "end": {"HSE06": -0.12, "HISS": -0.25, "LC-ωPBE": -0.25, "r²SCAN": -0.07, "r²SCAN+rVV10": -0.18, "RPBE": 0.34}}, "eV over the neutral passivated site alone and a free H atom": {"start": {"HSE06": -1.43, "HISS": -1.39, "LC-ωPBE": -1.27, "r²SCAN": -1.58, "r²SCAN+rVV10": -1.64, "RPBE": -1.41}, "top": {"HSE06": -0.36, "HISS": -0.28, "LC-ωPBE": -0.25, "r²SCAN": -0.58, "r²SCAN+rVV10": -0.65, "RPBE": -0.38}, "end": {"HSE06": -1.33, "HISS": -1.33, "LC-ωPBE": -1.26, "r²SCAN": -1.39, "r²SCAN+rVV10": -1.46, "RPBE": -1.18}}, "reaction_energy_between_the_separated_parts_eV": {"HSE06": 1.21, "HISS": 1.08, "LC-ωPBE": 1.01, "r²SCAN": 1.31, "r²SCAN+rVV10": 1.28, "RPBE": 1.52}, "agreement_of_the_functionals": {"spread_of_the_barrier": "0.12 eV, or 11% of HSE06's barrier", "all_give_the_reaction_energy_one_sign": true}, "paths": {"HSE06": {"distance_along_it_angstrom": [0.0, 0.81, 1.61, 2.37, 3.22, 4.14, 4.93], "uncorrected_energy_eV": [0.0, 0.1, 0.3, 0.49, 1.07, 0.32, 0.1], "lengths_angstrom": {"Al141–H268": [1.93, 2.02, 2.05, 2.01, 1.92, 2.21, 2.56], "Ga149–H267": [3.07, 2.64, 2.21, 1.89, 1.58, 1.54, 1.54], "O152–H268": [2.67, 2.81, 2.7, 2.54, 2.04, 1.05, 0.98], "H267–H268": [0.78, 0.77, 0.79, 0.88, 1.8, 2.31, 2.56]}}, "r²SCAN": {"distance_along_it_angstrom": [0.0, 0.85, 1.6, 2.43, 3.3, 4.22, 5.0], "uncorrected_energy_eV": [0.0, 0.11, 0.27, 0.46, 1.0, 0.53, 0.19], "lengths_angstrom": {"Al141–H268": [1.93, 2.0, 2.02, 2.02, 1.88, 2.12, 2.54], "Ga149–H267": [3.07, 2.6, 2.21, 1.87, 1.57, 1.54, 1.53], "O152–H268": [2.67, 2.79, 2.7, 2.55, 2.15, 1.16, 0.99], "H267–H268": [0.78, 0.77, 0.8, 0.88, 1.92, 2.42, 2.57]}}}, "hydrogen's_vibrations_in_r²SCAN": {"moving_atoms_with_all_others_held": ["H267", "H268"], "harmonic_modes_per_cm": {"start": [363, 430, 642, 803, 1090, 3752], "top": ["519i", 429, 479, 719, 922, 1839], "end": [494, 566, 693, 1024, 2064, 3059], "H₂ in the gas": [4437]}, "zero_point_energy_to_add_eV": {"barrier": {"H": -0.167, "D": -0.118}, "top_over_H₂_in_the_gas": {"H": 0.0, "D": 0.0}, "reverse_barrier": {"H": -0.218, "D": -0.154}, "reaction_energy": {"H": 0.051, "D": 0.036}}}, "rates": {"about": "Estimates as (kT/h) exp(−barrier/kT), with any zero-point term above, and with no entropy or tunnelling. They are for atoms that already lie as at that end, so the supply of a reactant isn't in them. A barrier under 0.15 eV has none, nor has a path with no top between its ends, or an end that is held or that lies over a dip. The isotope ratio is from the harmonic partition functions of the modes above. An error of 0.1 eV is a factor of 18 at 125 °C, and of 6 at 400 °C.", "forward at 125 °C": {"log10_per_second": {"HSE06": 1.5, "HISS": 1.0, "LC-ωPBE": 2.1, "r²SCAN": 2.4, "r²SCAN+rVV10": 2.5, "RPBE": 2.0}, "spread_in_decades": 1.5, "rate_over_that_with_D_for_every_moving_H": 4.6}, "forward at 400 °C": {"log10_per_second": {"HSE06": 6.4, "HISS": 6.1, "LC-ωPBE": 6.8, "r²SCAN": 6.9, "r²SCAN+rVV10": 7.0, "RPBE": 6.7}, "spread_in_decades": 0.9, "rate_over_that_with_D_for_every_moving_H": 2.6}, "reverse at 125 °C": {"log10_per_second": {"HSE06": 3.4, "HISS": 2.4, "LC-ωPBE": 2.9, "r²SCAN": 5.4, "r²SCAN+rVV10": 5.4, "RPBE": 5.6}, "spread_in_decades": 3.2, "rate_over_that_with_D_for_every_moving_H": 6.1}, "reverse at 400 °C": {"log10_per_second": {"HSE06": 7.5, "HISS": 6.9, "LC-ωPBE": 7.2, "r²SCAN": 8.7, "r²SCAN+rVV10": 8.7, "RPBE": 8.8}, "spread_in_decades": 1.9, "rate_over_that_with_D_for_every_moving_H": 2.9}}, "electrons_in_HSE06": {"gap of Al₀.₂₅Ga₀.₇₅N, eV": 3.72, "start": {"iao_charges": {"H267": 0.15, "H268": 0.01, "Ga149": 0.61}, "hirshfeld_spins": {"Ga149": 0.52, "N135": 0.09}, "localised orbitals over the valence edge of Al₀.₂₅Ga₀.₇₅N": [{"eV": 2.37, "spin": "up", "filling": 1.0, "largest_shares": {"Ga149": 0.48, "N135": 0.1, "N133": 0.08, "N123": 0.07}}]}, "top": {"iao_charges": {"H267": -0.09, "H268": 0.1, "Ga149": 0.69}, "hirshfeld_spins": {"H268": 0.42, "Al141": 0.17, "O152": 0.08}, "localised orbitals over the valence edge of Al₀.₂₅Ga₀.₇₅N": [{"eV": -0.07, "spin": "up", "filling": 1.0, "largest_shares": {"H267": 0.18, "H268": 0.15, "N135": 0.06, "O152": 0.06}}, {"eV": 2.46, "spin": "down", "filling": 0.0, "largest_shares": {"H268": 0.48, "Al141": 0.11, "H267": 0.08}}]}, "end": {"iao_charges": {"H267": -0.11, "H268": 0.39, "Ga149": 0.65}, "hirshfeld_spins": {"Al141": 0.46, "H268": 0.08}, "localised orbitals over the valence edge of Al₀.₂₅Ga₀.₇₅N": [{"eV": 2.7, "spin": "up", "filling": 1.0, "largest_shares": {"Al141": 0.4, "H268": 0.18}}]}}, "ends_in_HSE06": {"start": [{"atom": "H267", "bonds_angstrom": {"H268": 0.783}}, {"atom": "H268", "bonds_angstrom": {"H267": 0.783, "Al141": 1.93}, "bond_angles_degrees": [84.9]}, {"atom": "Ga149", "bonds_angstrom": {"N133": 2.002, "N123": 2.029, "N135": 2.032}, "bond_angles_degrees": [105.2, 107.0, 108.7]}], "end": [{"atom": "H267", "bonds_angstrom": {"Ga149": 1.54}}, {"atom": "H268", "bonds_angstrom": {"O152": 0.983}}, {"atom": "Ga149", "bonds_angstrom": {"H267": 1.54, "N133": 1.985, "N123": 2.002, "N135": 2.002}, "bond_angles_degrees": [104.9, 106.4, 107.7, 109.4, 112.1, 115.9]}]}, "near_atoms_in_HSE06_angstrom": {"start": {"H268": [0.92, 0.07, 0.18], "H267": [0.32, -0.44, 0.13], "Al141": [0.92, -0.02, -1.75], "O152": [-1.03, -1.75, 0.17], "N123": [-0.77, -0.5, -2.22], "Ga149": [-2.1, 0.75, -1.33], "O219": [2.45, 0.79, 1.77], "Ga148": [-1.23, -2.29, -1.57], "Si201": [-2.33, -1.68, 1.12], "N126": [1.41, 1.71, -2.2], "O260": [-2.31, -0.34, 2.06], "N125": [2.26, -1.24, -2.04], "O154": [1.86, 2.7, 0.08], "O259": [2.13, -1.7, 2.19], "Si178": [2.15, 2.36, 1.68], "N135": [-1.62, 2.61, -1.99], "H156": [1.85, -3.17, 0.11], "Si197": [3.29, -0.58, 1.95], "O247": [-3.71, -1.71, 0.32], "O242": [-2.17, -2.9, 2.17], "N133": [-3.91, 0.27, -2.02], "Ga146": [-4.27, -1.56, -1.4], "Ga120": [-1.66, 2.57, -4.0], "Ga150": [-3.0, 3.87, -1.52], "O241": [-4.85, 1.97, 0.38], "Ga118": [-3.91, 0.27, -3.97], "Ga147": [-5.21, 1.58, -1.38]}, "top, those over 0.1 Å from the start": {"H268": [0.0, 0.0, 0.0], "H267": [-1.59, 0.84, 0.13], "O219": [2.4, 0.76, 1.66]}, "end, those over 0.1 Å from the start": {"H268": [-0.32, -1.13, 0.37], "H267": [-1.93, 0.84, 0.17], "Al141": [0.95, 0.01, -1.54], "Si201": [-2.41, -1.7, 1.21], "O260": [-2.29, -0.39, 2.16]}}, "other_routes_in_r²SCAN": ["Its top lies 0.11 eV over the given one's."], "run_times": ["r²SCAN relaxation in our DFT code (266 atoms): 43 s on 16 vCPUs (AMD EPYC).", "r²SCAN single point with a search for lower states in our DFT code, 5 runs (265 to 267 atoms): 146 to 233 s each on 16 vCPUs (AMD EPYC).", "sketches of the reaction's routes from a model of springs: 2 s on 2 vCPUs (AMD EPYC).", "searches for saddles and their ends with a learned potential, and not DFT (267 atoms): 22 s on one shared H100.", "r²SCAN single point in our DFT code, 2 runs (267 atoms): 82 to 127 s each on 16 vCPUs (AMD EPYC).", "r²SCAN relaxation of a reaction's end in our DFT code, 5 runs (265 to 267 atoms): 170 to 889 s each on 16 vCPUs (AMD EPYC, Intel Xeon).", "r²SCAN elastic band in our DFT code, 2 runs (267 atoms): 1,278 to 2,146 s each on 32 vCPUs (AMD EPYC, Intel Xeon).", "HSE06 relaxation in our DFT code (266 atoms): 25 s on one H100.", "HSE06 single point with a search for lower states in our DFT code (266 atoms): 35 s on one H200.", "HSE06 relaxation of a reaction's end in our DFT code, 3 runs (265 to 267 atoms): 514 to 974 s each on 32 vCPUs (Intel Xeon).", "HSE06 elastic band in our DFT code (267 atoms): 9,936 s on 32 vCPUs (Intel Xeon).", "HSE06 single point with a search for lower states in our DFT code, 4 runs (265 to 267 atoms): 634 to 1,256 s each on 32 vCPUs (AMD EPYC, Intel Xeon).", "HISS single point with a search for lower states in our DFT code, 4 runs (265 to 267 atoms): 1,403 to 2,392 s each on 32 vCPUs (AMD EPYC 9755, Intel Xeon).", "HISS single point with a search for lower states in our DFT code (266 atoms): 73 s on one H100.", "RPBE single point with a search for lower states in our DFT code, 5 runs (265 to 267 atoms): 137 to 183 s each on 16 vCPUs (AMD EPYC).", "r²SCAN+rVV10 single point with a search for lower states in our DFT code, 5 runs (265 to 267 atoms): 160 to 434 s each on 16 vCPUs (AMD EPYC, Intel Xeon).", "LC-ωPBE single point with a search for lower states in our DFT code, 4 runs (265 to 267 atoms): 2,969 to 6,148 s each on 32 vCPUs (AMD EPYC 9755, Intel Xeon).", "LC-ωPBE single point with a search for lower states in our DFT code (266 atoms): 67 s on one H200.", "r²SCAN displacements of hydrogen in our DFT code, 3 runs (267 atoms): 1,326 to 1,948 s each on 16 vCPUs (Intel Xeon)."]}